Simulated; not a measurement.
{"formula": "SmAsO4", "space_group": "I4_1/a", "property": "orbital make-up of the electronic states", "method": {"name": "r²SCAN, with Löwdin's projections of the states", "program": "our DFT code", "known_error": "In our tests on 61 crystals, our DFT code and VASP agreed within 0.05 eV on a centre and 1 point on a share nine times in ten, but another choice of orbitals often changes a share by 10 to 60% of itself, and typically moves a centre by 0.1 eV, or by 0.3 for an early metal's d and 0.7 for a metal's p."}, "notes": ["Our DFT code projects the states on free atoms' orbitals, made orthogonal by Löwdin's method, and our own script averages over energy, so counts and shares are approximate.", "A shell's centre is the mean energy of the middle 80% of its filled states, over all its element's atoms, and its marks are the means around their 10% and 90% points. Its count includes its share of the bonds, so a formally empty shell has one too.", "What a shell has below the lowest energy that is counted, as in the 2s bands of N, O and F, is left out, so its count can be short.", "Energies are from the valence-band top, and states are counted down to −12 eV, or −17 for As 4s. A shell may have gaps between its marks, so its centre is a mean and needn't be a level. Weight in a distant band can pull a mark far out, and the centre too.", "The shares of the highest filled and the lowest empty state are means over any states that are degenerate with them. Those within 0.3 eV can differ, since a flatter band nearby can outweigh that state.", "The rest of the states lies in shells that aren't named, such as most elements' outer s, or in no orbital, as between the atoms. At the lowest empty state it is so large that the named shells are a poor description. Most metals' empty p shells aren't projected on, so their neighbours' counts and shares take in part of that weight.", "The d shell of Sm is wide enough to take in part of the neighbours' states, so its weight in the filled states can be too high.", "The remaining notes are on the crystal's structure and ground state.", "Sm is calculated as trivalent, with its 4f electrons held in the core, so their moment and levels are left out. Its PAW file is pslibrary's, regenerated with an added f projector that was set by agreement with VASP.", "Sm's empty 4f level may really lie below the conduction band, and narrow the gap.", "The gap in r²SCAN is usually too narrow, unless a real 4f level lies inside it."], "values": {"filled_shells": {"Sm 5d": {"electrons_per_atom": 1.1, "centre_eV": -2.96, "lower_mark_eV": -5.8, "upper_mark_eV": -1.0}, "As 4s": {"electrons_per_atom": 0.5, "centre_eV": -8.1, "lower_mark_eV": -8.3, "upper_mark_eV": -7.8}, "As 4p": {"electrons_per_atom": 1.2, "centre_eV": -4.61, "lower_mark_eV": -5.2, "upper_mark_eV": -3.4}, "O 2p": {"electrons_per_atom": 4.9, "centre_eV": -2.17, "lower_mark_eV": -5.3, "upper_mark_eV": -0.4}}, "shares_within_0.3_eV_of_the_valence_band_top_percent": {"O 2p": 97, "Sm 5d": 1, "the rest": 1}, "shares_within_0.3_eV_of_the_conduction_band_bottom_percent": {"Sm 5d": 37, "As 4s": 27, "O 2p": 18, "As 4p": 1, "the rest": 17}, "shares_of_the_highest_filled_state_percent": {"O 2p": 98, "As 4p": 1, "the rest": 1}, "shares_of_the_lowest_empty_state_percent": {"As 4s": 25, "O 2p": 21, "Sm 5d": 2, "the rest": 53}}, "structure": {"origin_choice": 2, "cell": {"a": 5.071, "c": 11.456}, "sites": [["Sm", "4a", 0, 0.25, 0.125], ["As", "4b", 0, 0.25, 0.625], ["O", "16f", 0.1395, 0.0023, 0.703]], "relaxed_in": "r²SCAN", "starting_structure": "a calculated one from the Materials Project"}, "ground_state": {"method": "r²SCAN", "program": "our DFT code", "energy_above_hull_meV_per_atom": 0, "magnetic_order_without_4f_moments": "none"}, "run_times": {"this_property": ["Our DFT code, r²SCAN single point with density of states (12 atoms, 6×6×6 k-mesh, 12×12×12 k-mesh for the density of states): 18 s on 16 vCPUs (AMD EPYC)."]}}